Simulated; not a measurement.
{"formula": "Cs2TlWF6", "space_group": "Fm-3m", "property": "magnetic ground state among collinear orders", "method": {"name": "r²SCAN+U (U = 3 eV on W)", "program": "dft", "known_error": "On oxides and halides with a U in our tests, it told rightly whether a magnet has a net moment or is an antiferromagnet in 158 of 184, missed measured ordered moments by 0.3 μB on average, and gave an order to 10 of 11 that really have none. Its competing phases and elements may have used any of our builds. Put on one zero, their energies agreed within 0.13 meV per atom in nine of ten, but about one magnetic run in fifty ended in another state."}, "notes": ["The moments are spins alone, and a site's is that within a sphere whose radius is about 0.4 of its atom's shortest bond. That holds only a third to three quarters of a 4d or 5d ion's spin.", "The values with spin–orbit coupling rest on a further run, with no atom moved and the spins started along c. All the others leave it out.", "The gap in r²SCAN+U may be too narrow, but a U on Mo or W can also open a gap in a crystal that is really a metal.", "The magnetic orders were compared without spin–orbit coupling, which is strong on W, and can change which is lowest."], "caution": "Some of these results are doubtful; see the notes after them.", "structure": {"cell": {"a": 9.439}, "sites": [["Cs", "8c", 0.25, 0.25, 0.25], ["Tl", "4a", 0, 0, 0], ["W", "4b", 0.5, 0.5, 0.5], ["F", "24e", 0.2801, 0, 0]], "relaxed_in": "r²SCAN+U (U = 3 eV on W)", "starting_structure": "a guess, made by putting other elements into a known structure and scaling its cell"}, "values": {"magnetic_order": "ferromagnetic", "kind_of_order_is_decided_in_this_method": false, "net_moment_μB_per_formula_unit": 3.0, "magnetisation_T": 0.17, "site_moments_μB": {"W": 1.5, "F": 0.04}, "with_spin_orbit": {"sizes_of_spin_moments_μB": {"W": 1.48}, "net_spin_moment_μB_per_formula_unit": 2.96}, "without_it_on_the_same_k_points": {"sizes_of_spin_moments_μB": {"W": 1.5}, "net_spin_moment_μB_per_formula_unit": 3.0}, "list_of_orders": [{"order": "spins opposed in half of the W–W pairs at 6.67 Å", "energy_meV_per_magnetic_atom": -0.1}, {"order": "parallel spins", "energy_meV_per_magnetic_atom": 0}, {"order": "spins opposed in 2/3 of the W–W pairs at 6.67 Å", "energy_meV_per_magnetic_atom": 0.1}, {"order": "no moments", "energy_meV_per_magnetic_atom": 3885}]}, "ground_state": {"method": "r²SCAN+U", "program": "dft", "energy_above_hull_meV_per_atom": 29}, "notes_on_the_results": {"notes": ["By their coarse meshes of k-points, the list's energies can be several meV off.", "The lowest orders that were compared lie within 1 meV per magnetic atom of each other, so in this method the crystal would order only below about 10 K, if at all, unless other pairs of spins couple more strongly.", "The magnetic order is undecided, since the lowest states are too close to rank with confidence. One of them has opposed spins and no net moment, and the values are for another.", "No state is clearly lower than this one, of those found from four collinear starts. The list's distances and energies, per W, are from rougher runs with fewer k-points, on the structure relaxed from parallel spins. With the full k-points, and relaxed only where that promised a gain, the best other state lies 0.1 meV per W lower. That is so slight that parallel spins are shown by convention. The gap depends on the order: in r²SCAN+U and on the same k-points, another state, with opposed spins and no net moment, has a gap that is 0.10 eV wider. In the list, the state at +3885 is a metal."]}}